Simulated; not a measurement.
{"formula": "Fr2RbEuCl6", "space_group": "R-3m", "property": "effective masses", "method": {"name": "r²SCAN+rVV10 without spin–orbit coupling or phonons, as the bare bands' conductivity masses, averaged over each edge's carriers at 300 K", "program": "The DFT code and BoltzTraP2 26.3.1"}, "notes": ["A carrier's mass is the harmonic mean over directions.", "The distance to the next band is the least at one k-point, among the states within 0.1 eV of the edge.", "A density-of-states mass is that of one band with both spins which would hold as many carriers.", "Spin–orbit coupling on its heavy atoms can change the masses markedly.", "Spin–orbit coupling splits a degenerate valence top, and can make the holes' density-of-states mass lighter.", "The moments are held in their order, which a real crystal may have lost at 300 K. Another order, even of nearly the same energy, can halve or double a heavy mass.", "Coordinates of k are in the reciprocal axes of the conventional cell.", "The remaining notes are on the crystal's structure and ground state.", "Nearly all the compounds of Fr from which the hull is built are copies of like elements' compounds, so a missing competing phase is likelier than usual.", "r²SCAN puts Eu's filled 4f levels too high, which narrows the gap of a compound of divalent Eu or closes it, and its volume can be 5% too small. It also binds trivalent Eu too weakly, by about 0.6 eV for each Eu atom beyond its usual error, in our test against measurement.", "Beside the open 4f shell of trivalent Ce, Eu or Yb, the gap in r²SCAN+rVV10 usually opens at the 4f levels, and was 4 to 8 times too narrow in our tests on five oxides.", "r²SCAN+rVV10 can choose the wrong magnetic order, or give one to a crystal that really has none."], "caution": "Some of these results are doubtful; see the notes after them.", "values": {"electron_mass_mₑ": 20, "electron_masses_by_direction_mₑ": {"in the ab plane": 23, "along c": 16}, "electron_density_of_states_mass_mₑ": 5.4, "effective_density_of_conduction_states_at_300_K_per_cm3": 3.2e+20, "conduction_bottom_at": "zone-boundary point k = (0, 0, 1.5)", "distance_to_the_next_conduction_band_of_its_spin_eV": 4.49, "distance_to_the_conduction_bottom_of_the_other_spin_eV": 3.97, "hole_mass_mₑ": 5.1, "hole_masses_by_direction_mₑ": {"in the ab plane": 4.0, "along c": 11}, "hole_density_of_states_mass_mₑ": 4.6, "effective_density_of_valence_states_at_300_K_per_cm3": 2.5e+20, "valence_top_at": "Γ", "distance_to_the_next_valence_band_of_its_spin_eV": 0.0, "distance_to_the_valence_top_of_the_other_spin_eV": 0.35}, "structure": {"cell": {"a": 7.855, "c": 21.298}, "sites": [["Fr", "6c", 0, 0, 0.2326], ["Rb", "3a", 0, 0, 0], ["Eu", "3b", 0, 0, 0.5], ["Cl", "18h", 0.1632, 0.8368, 0.5698]], "relaxed_in": "r²SCAN+rVV10", "starting_structure": "a guess, made by putting other elements into another crystal's structure, with its cell estimated from like compounds, by learned potentials and a fit to DFT's volumes"}, "ground_state": {"method": "r²SCAN+rVV10", "program": "dft", "energy_above_hull_meV_per_atom": 32, "magnetic_order": "ferromagnetic", "kind_of_order_is_decided_in_this_method": false}, "notes_on_the_results": {"notes": ["Two bands of one spin meet at the valence top, to within 5 meV.", "The gap of these bands, 0.52 eV, is well under HSE06's, 2.75, so their edges may be other states than the real ones, or have other shapes.", "The remaining notes are on the crystal's structure and ground state.", "The crystal's relaxation began in space group Fm-3m with 10 atoms in the primitive cell, and didn't keep that symmetry.", "Its Eu has a moment of about 6 μB, which marks it as trivalent, or nearly so. The real trivalent ion has no moment in its ground state, since its orbital moment, which is left out here, cancels its spin. r²SCAN+rVV10 also puts its one empty majority-spin 4f level at or just above the Fermi level, which closes any real gap or makes it far too narrow.", "The magnetic order is undecided, since the lowest states are too close to rank with confidence. The spins lie 7.9 Å or more apart and hardly couple, so they would be paramagnetic at all but the lowest temperatures.", "The gap depends on the order: in r²SCAN+rVV10 and on the same k-points, another state, with opposed spins and no net moment, has a gap that is 0.08 eV wider."], "on_the_method": {"known_error": "We have no test on magnets or on bands as narrow as its electrons' and holes', whose masses depend strongly on the functional, and whose real carriers often hop as small polarons."}}, "run_times": {"this_property": ["r²SCAN+rVV10 single point with band energies, 5 runs (10 atoms, 100 k-points, spin-polarised): from 22 s (bands at 9 k-points) to 2.5 min (bands at 320 k-points) on 16 vCPUs, summing to 6.6 min.", "BoltzTraP2, band interpolation and Boltzmann transport (10 atoms, 13 bands, 106 irreducible k-points): 7 s on 4 vCPUs (AMD EPYC).", "Together these used 1.8 vCPU-hours."]}}